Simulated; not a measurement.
{"formula": "Ba2Pd4AuSn3", "space_group": "P-4m2", "property": "Bader charges", "method": {"name": "r²SCAN, with Bader's analysis of the density", "program": "our DFT code", "known_error": "In our tests on over 100 crystals, our DFT code's and VASP's mean charges of an element differed by 0.01 e in the median, and by about 0.3 e at most, in perchlorates, where our DFT code's match a calculation with all the electrons."}, "notes": ["Sites are numbered by element in the order of the structure's list, and are given only where an element's atoms differ by 0.05 e or more.", "A Bader charge is not an oxidation state: in a salt it's usually smaller, and in an alloy it also counts how the atoms share the space.", "Our own script averages the atoms' charges, and gives any maximum of the density on a bond between two like atoms of a non-metal or metalloid to those atoms.", "Electrons between the atoms, as in an electride, count as an atom's unless the density has a maximum there.", "The values leave out spin–orbit coupling."], "structure": {"cell": {"a": 4.769, "c": 10.609}, "sites": [["Ba", "2g", 0, 0.5, 0.2545], ["Pd", "1a", 0, 0, 0], ["Pd", "1b", 0.5, 0.5, 0], ["Pd", "2g", 0, 0.5, 0.6317], ["Au", "1c", 0.5, 0.5, 0.5], ["Sn", "1d", 0, 0, 0.5], ["Sn", "2g", 0, 0.5, 0.885]], "relaxed_in": "r²SCAN", "starting_structure": "a calculated one from the Alexandria database"}, "values": {"mean_charges_e": {"Ba": 1.31, "Pd": -0.69, "Au": -0.55, "Sn": 0.23}, "charges_of_unlike_sites_e": {"Pd1": -0.73, "Pd2": -0.72, "Pd3": -0.65}, "mean_basin_volumes_Å3": {"Ba": 26.0, "Pd": 23.3, "Au": 24.9, "Sn": 23.8}}, "ground_state": {"method": "r²SCAN", "program": "our DFT code", "energy_above_hull_meV_per_atom": 37, "magnetic_order": "none"}, "run_times": {"this_property": ["Our DFT code, r²SCAN single point with Bader charges (10 atoms, 384 k-points): 50 s on 4 vCPUs (AMD EPYC)."]}}